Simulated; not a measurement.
{"formula": "Ca2Ni3SnGe", "space_group": "Pmma", "property": "orbital make-up of the electronic states", "method": {"name": "r²SCAN, with Löwdin's projections of the states", "program": "our DFT code", "known_error": "In our tests on 61 crystals, our DFT code and VASP agreed within 0.05 eV on a centre and 1 point on a share nine times in ten, but another choice of orbitals often changes a share by 10 to 60% of itself, and typically moves a centre by 0.1 eV, or by 0.3 for an early metal's d and 0.7 for a metal's p."}, "notes": ["Our DFT code projects the states on free atoms' orbitals, made orthogonal by Löwdin's method, and our own script averages over energy, so counts and shares are approximate.", "A shell's centre is the mean energy of the middle 80% of its filled states, over all its element's atoms, and its marks are the means around their 10% and 90% points. Its count includes its share of the bonds, so a formally empty shell has one too.", "Energies are from the Fermi level, and states are counted down to −12 eV, or −17 for Sn 5s, Sn 5p, Ge 4s and Ge 4p. A shell may have gaps between its marks, so its centre is a mean and needn't be a level. Weight in a distant band can pull a mark far out, and the centre too.", "Densities of states are of both spins, and are converged to about 5%, except beside narrow peaks and in dips. Those at the Fermi level are averaged over about 0.1 eV, so beside a steep edge they take in its tail.", "The rest of the states lies in shells that aren't named, such as most elements' outer s, or in no orbital, as between the atoms. Most metals' empty p shells aren't projected on, so their neighbours' counts and shares take in part of that weight.", "The empty d shell of Ca is projected on for the shares, and not for the counts.", "The d shell of Ca is wide enough to take in part of the neighbours' states, so its weight at the Fermi level can be too high.", "These states are calculated without spin–orbit coupling, which would split Sn 5p."], "values": {"filled_shells": {"Ni 3d": {"electrons_per_atom": 9.0, "centre_eV": -1.77, "lower_mark_eV": -3.1, "upper_mark_eV": -0.8}, "Sn 5s": {"electrons_per_atom": 1.5, "centre_eV": -8.19, "lower_mark_eV": -9.3, "upper_mark_eV": -4.2}, "Sn 5p": {"electrons_per_atom": 3.5, "centre_eV": -3.24, "lower_mark_eV": -5.0, "upper_mark_eV": -0.9}, "Ge 4s": {"electrons_per_atom": 1.6, "centre_eV": -8.76, "lower_mark_eV": -9.8, "upper_mark_eV": -4.8}, "Ge 4p": {"electrons_per_atom": 3.7, "centre_eV": -2.6, "lower_mark_eV": -4.5, "upper_mark_eV": -0.6}}, "states_at_the_fermi_level_per_eV_per_atom": 0.53, "mean_states_per_eV_per_atom_in_ranges_from_the_fermi_level": {"−1.5 to 0 eV": 1.31, "−0.3 to 0 eV": 0.58, "0 to 0.3 eV": 0.48, "0 to 1.5 eV": 0.52}, "shares_at_the_fermi_level_percent": {"Ni 3d": 53, "Ca 3d": 13, "Ge 4p": 12, "Sn 5p": 11, "Sn 5s": 1, "the rest": 9}, "states_at_the_fermi_level_per_eV_per_atom_of_its_element": {"Ca 3d": 0.25, "Ni 3d": 0.66, "Sn 5s": 0.026, "Sn 5p": 0.39, "Ge 4s": 0.01, "Ge 4p": 0.46}}, "structure": {"cell": {"a": 8.977, "b": 4.19, "c": 7.122}, "sites": [["Ca", "2a", 0, 0, 0], ["Ca", "2f", 0.25, 0.5, 0.3309], ["Ni", "2e", 0.25, 0, 0.7069], ["Ni", "4j", 0.0835, 0.5, 0.6616], ["Sn", "2c", 0, 0, 0.5], ["Ge", "2f", 0.25, 0.5, 0.9066]], "relaxed_in": "r²SCAN", "starting_structure": "a calculated one, made by putting other elements into a structure from the Materials Project or the Crystallography Open Database and relaxing it with the learned potential PET-OMat"}, "ground_state": {"method": "r²SCAN", "program": "our DFT code", "energy_above_hull_meV_per_atom": 26, "magnetic_order": "none"}, "notes_on_the_results": {"notes": ["Within 1.5 eV of the Fermi level the density of states, per eV and atom and averaged over about 0.1 eV, is highest (2.75) at −1.15 eV. It stays above half of that from −2.43 to −0.88 eV, which reaches beyond those 1.5 eV. Within 1.5 eV of the Fermi level it is lowest (0.42) at +0.85 eV."]}, "run_times": {"this_property": ["Our DFT code, r²SCAN single point with density of states, 2 runs (14 atoms, 180 k-points, 1,152-point k-mesh for the density of states): 45 to 57 s each on 16 vCPUs (AMD EPYC).", "Of these, the runs added for the analysis of the shells (methods run: r²SCAN) used 12 vCPU-minutes.", "Of these, the runs added for the analysis of the Fermi level (methods run: r²SCAN) used 15 vCPU-minutes.", "A calculation may also rest on runs that weren't added for it."]}}